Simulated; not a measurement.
{"formula": "Li3Pm2DyS6", "space_group": "C2/m", "property": "effective masses", "method": {"name": "r²SCAN without spin–orbit coupling or phonons, as the bare bands' conductivity masses, averaged over each edge's carriers at 300 K", "program": "Our DFT code and BoltzTraP2 26.3.1", "known_error": "We have no test with 4f electrons in the core, and in our tests against HSE06 with spin–orbit coupling, r²SCAN's mean masses were 8% off for the electrons of 12 semiconductors and 13% off for the holes of nine, which were mostly too light."}, "notes": ["A carrier's mass is the harmonic mean over directions.", "The distance to the next band is the least at one k-point, among the states within 0.1 eV of the edge.", "Real 4f levels, which are left out, can lie within the gap, and then take the place of a band edge.", "Coordinates of k are in the reciprocal axes of the conventional cell.", "The remaining notes are on the crystal's structure and ground state.", "Pm and Dy are calculated as trivalent, with their 4f electrons held in the core, so those moments and levels are left out. Their PAW files are pslibrary's, regenerated with an added f projector that was set by agreement with VASP.", "The gap in r²SCAN is usually too narrow, but the 4f levels that are left out, above all Pr's and Tb's, can really lie inside a wide gap, and make the real one narrower still."], "structure": {"cell": {"a": 6.903, "b": 11.97, "c": 6.608, "beta": 110.23}, "sites": [["Li", "2a", 0, 0, 0], ["Li", "4g", 0, 0.3397, 0], ["Pm", "4h", 0, 0.1672, 0.5], ["Dy", "2d", 0, 0.5, 0.5], ["S", "4i", 0.2574, 0, 0.7519], ["S", "8j", 0.2467, 0.3373, 0.7532]], "relaxed_in": "r²SCAN", "starting_structure": "a calculated one from the Alexandria database"}, "values": {"electron_mass_mₑ": 0.48, "electron_masses_by_direction_mₑ": {"along b": 0.45, "along a": 0.45, "normal to the ab plane": 0.54}, "electron_density_of_states_mass_mₑ": 1.2, "effective_density_of_conduction_states_at_300_K_per_cm3": 3.2e+19, "conduction_bottom_at": "zone-boundary point k = (0, 1, 0)", "distance_to_the_next_conduction_band_eV": 0.58, "hole_mass_mₑ": 0.97, "hole_masses_by_direction_mₑ": {"normal to the ab plane": 0.45, "along b": 2.3, "along a": 2.4}, "hole_density_of_states_mass_mₑ": 2.3, "effective_density_of_valence_states_at_300_K_per_cm3": 9e+19, "valence_top_at": "Γ", "distance_to_the_next_valence_band_eV": 0.12}, "ground_state": {"method": "r²SCAN", "program": "our DFT code", "energy_above_hull_meV_per_atom": 5, "magnetic_order_without_4f_moments": "none"}, "run_times": {"this_property": ["Our DFT code, r²SCAN single point with band energies, 5 runs (12 atoms, 36 k-points): from 13 s to 32 s (both of those: bands at 320 k-points) on 16 vCPUs (Intel Xeon), summing to 95 s.", "Our DFT code, r²SCAN single point with band energies (12 atoms, 36 k-points, bands at 1 k-point): 12 s on 4 vCPUs (Intel Xeon).", "BoltzTraP2, band interpolation and Boltzmann transport (12 atoms, 5 bands, 592 irreducible k-points): 8 s on 4 vCPUs (AMD EPYC).", "Together these used 27 vCPU-minutes."]}}